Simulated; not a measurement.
{"formula": "C16H14N2O4S", "space_group": "P-1", "property": "band gap", "method": {"name": "HSE06, without phonons or spin–orbit coupling, but for the values that name the coupling", "program": "dft", "known_error": ""}, "notes": ["Coordinates of k are in the reciprocal axes of the conventional cell."], "structure": {"cell": {"a": 6.709, "b": 9.662, "c": 11.77, "alpha": 78.11, "beta": 74.24, "gamma": 80.86}, "sites": [["C", "2i", 0.0828, 0.0201, 0.2898], ["C", "2i", 0.1063, 0.7549, 0.3518], ["C", "2i", 0.1363, 0.9435, 0.6356], ["C", "2i", 0.1565, 0.6332, 0.2874], ["C", "2i", 0.1621, 0.4893, 0.3314], ["C", "2i", 0.1746, 0.8431, 0.1489], ["C", "2i", 0.1999, 0.6859, 0.1649], ["C", "2i", 0.2136, 0.3978, 0.248], ["C", "2i", 0.2524, 0.5962, 0.0812], ["C", "2i", 0.2589, 0.4502, 0.1254], ["C", "2i", 0.2856, 0.2318, 0.85], ["C", "2i", 0.2872, 0.378, 0.8147], ["C", "2i", 0.3424, 0.1434, 0.7633], ["C", "2i", 0.3436, 0.438, 0.6942], ["C", "2i", 0.4064, 0.2026, 0.6423], ["C", "2i", 0.404, 0.3493, 0.609], ["H", "2i", 0.1161, 0.0924, 0.2041], ["H", "2i", 0.1269, 0.4476, 0.4265], ["H", "2i", 0.1395, 0.8548, 0.5902], ["H", "2i", 0.1942, 0.0308, 0.3393], ["H", "2i", 0.1911, 0.0329, 0.5667], ["H", "2i", 0.222, 0.2843, 0.2798], ["H", "2i", 0.2354, 0.1848, 0.9437], ["H", "2i", 0.2391, 0.447, 0.8814], ["H", "2i", 0.2658, 0.9621, 0.8913], ["H", "2i", 0.2848, 0.6377, -0.014], ["H", "2i", 0.3011, 0.3757, 0.0631], ["H", "2i", 0.3392, 0.5525, 0.6688], ["H", "2i", 0.4498, 0.393, 0.5144], ["H", "2i", 0.456, 0.1365, 0.5737], ["O", "2i", 0.0624, 0.7563, 0.4587], ["O", "2i", 0.195, 0.9315, 0.0576], ["O", "2i", 0.2711, 0.7541, 0.8003], ["O", "2i", 0.4745, 0.1236, 0.3722], ["N", "2i", 0.1174, 0.8771, 0.2636], ["N", "2i", 0.3268, 0.9967, 0.802], ["S", "2i", 0.3299, 0.8815, 0.7172]], "relaxed_in": "r²SCAN+rVV10", "starting_structure": "a measured one from the Crystallography Open Database"}, "values": {"band_gap_eV": 3.15, "gap_type": "indirect, but nearly direct", "valence_top_at": "zone-boundary point k = (0, 0.5, 0.5)", "conduction_bottom_at": "zone-boundary point k = (0, 0, 0.5)", "least_direct_gap_eV": 3.16, "least_direct_gap_at": "zone-boundary point k = (0, 0, 0.5)", "band_gap_with_spin_orbit_eV": 3.16}, "ground_state": {"method": "r²SCAN+rVV10", "program": "dft", "energy_above_hull_meV_per_atom": 216, "band_gap_eV": 2.35, "magnetic_order": "none"}, "notes_on_the_results": {"notes": ["The gap with spin–orbit coupling is HSE06's, plus the 0.01 eV that the coupling adds to the gap in r²SCAN on this structure.", "The remaining notes are on the crystal's structure and ground state.", "Its volume ends 6% smaller than in the measured structure from which it began. The calculation leaves out thermal and zero-point expansion."]}, "run_times": {"this_property": ["HSE06 single point with band energies (74 atoms, 12 k-points, bands at 6 k-points): 54 s on 32 vCPUs (Intel Xeon).", "r²SCAN single point, 2 runs (74 atoms): 7 s (18 k-points) and 35 s (72 k-points) on 16 vCPUs.", "r²SCAN single point with band energies, 2 runs (74 atoms, 18 k-points, bands at 68 k-points): 20 to 26 s each on 16 vCPUs (AMD EPYC).", "r²SCAN+SOC single point with band energies (74 atoms, 18 k-points, with a search for the band edges over many further k-points): 52 s on 16 vCPUs (AMD EPYC).", "Together these used 66 vCPU-minutes.", "Of these, the runs added for a study of the band edges with spin–orbit coupling (methods run: r²SCAN, r²SCAN+SOC) used 37 vCPU-minutes.", "A calculation may also rest on runs that weren't added for it."]}}